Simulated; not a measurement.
{"material": "amorphous La₂Si₂O₇", "defect": "Fe in place of Si", "method": "These results are calculated by density functional theory, in the hybrid HSE06 unless a key names another functional. The film is modelled by 6 periodic cells, with no surface, which were chosen from 8 for a low energy, a wide gap and few dangling bonds. First the learned potential PET-MAD-S 1.6 quenched them from the melt at about 70 K/ps, with springs to keep hot anions from pairing. r²SCAN then aged each by keeping whichever of over 100 local disturbances lowered it, and r²SCAN+rVV10 relaxed it to zero stress. Plain r²SCAN then relaxed its atoms once more. Each site is a random Si atom of a cell. The film only relaxes about the defect, and isn't melted or annealed with it, so an impurity that was there during growth may be bonded otherwise. Our plane-wave PAW DFT code relaxed each charge at fixed volume and spin, first in r²SCAN (500 eV) from distorted starts and from the neighbouring charges' structures, and then in HSE06 (450 eV) from the best of those, at Γ. Spin–orbit coupling and zero-point motion are left out. Charged cells have Kumagai and Oba's correction, and vertical levels that of Gake et al., both in our own code, with the film's dielectric constants from perturbation theory in r²SCAN, at Γ in one to three of its cells.", "known_error": "In our tests, mostly on vacancies, H and main-group guests in oxides and nitrides, a site's thermodynamic level in HSE06 moved by 0.05 eV in VASP at the same structures (root mean square), by 0.2 in a cell four times as large, and by 0.2 with 60% more starts, which moved a mean of six sites by 0.1. Most hardly moved, and a few by 1 eV or more. Those starts moved HSE06's vertical levels by 0.4 eV, and formation energies in both HSE06 and r²SCAN by 0.2, apart from two sites in Si₃N₄. Where we compared them, HSE06's gaps of such cells lay from about 1.5 eV under measured ones (SiO₂ and AlN) to about 1 over (Nb₂O₅), so whether a level near an edge is in a real film's gap isn't settled.", "check_against_measurements": "In HSE06, eleven vertical levels in amorphous oxides were 0.9 eV from measured absorption, photoemission and detrapping energies (root mean square), which misses our bar of 0.6, though an absorption also has the attraction that these leave out. The error in a change was 1.2 eV, against 2.1 for predicting none. HSE06's thermodynamic levels in two silicate glasses failed against redox potentials in melts: under 80% of pairs were in order, and changes were worse than predicting none. A melt compensates each charge and these cells don't, and the errors follow the defect's charge, by about 1 eV for each unit.", "definitions": "A level is the Fermi level at which two relaxed charges are equal in energy, whatever barrier lies between them. A vertical level keeps the atoms of its first charge, and has no attraction between electron and hole. Each method's edges are its own highest filled and lowest empty levels of the same cell with nothing added. They can be tail states, and they and the film's own traps can lie on the miscoordinated atoms that a fast quench leaves. U is the level at which a charge gains an electron less that at which it loses one. It is given only at sites where every carrier is on or beside the defect, and the spin on the Fe changes in both steps with no bond between anions made or broken, so its mean needn't be the difference of the mean levels. A carrier counts as spread if under about half of it lies in a sphere of 15 atoms' volume. So small a cell can't hold a shallow, hydrogen-like state. A state with no unpaired electron is spin-restricted. Each method has its own state of each charge, which is the lowest that it found, except that one with a spread carrier has to be 0.7 eV lower to count, and one with a carrier trapped elsewhere 0.5 eV. Charges that weren't tried can be lower, as the film itself can trap further carriers. A bond is any contact within 0.45 Å of the covalent radii's sum that no third atom bridges at over 80°. Formation energies have the Fermi level at the method's own valence edge, and exchange atoms with bcc Fe and Si. They leave out what the glass itself gained, where undoing the defect shows a gain. If the Fe held all the change, its formal valence would be the charge plus 4. An atom's spin or share is that in its Voronoi cell.", "charges_tried": ["+1", "0", "−1", "−2", "−3"], "site": "1 of 6", "place_angstrom": [0.68, 2.85, 7.93], "bonds_of_the_Si_that_was_there_in_r2scan": "O at 1.61, O at 1.61, O at 1.61, O at 1.68 Å", "the_host_cells_atoms_by_number_of_bonds_in_r2scan": {"La": {"6": 1, "7": 9, "8": 8, "9": 2}, "O": {"2": 4, "3": 41, "4": 25}, "Si": {"4": 20}}, "structure_before_relaxing_made_from_the_r2scan_host": {"lattice_angstrom": [[11.653, -0.298, -0.091], [-0.302, 11.568, 0.179], [-0.093, 0.178, 11.72]], "positions_angstrom": {"La1": [3.05, 7.36, 1.51], "La2": [6.47, 0.7, 4.07], "La3": [3.47, 11.09, 6.94], "La4": [6.36, 5.7, 11.92], "La5": [8.95, 8.42, 9.09], "La6": [4.01, 3.7, 6.88], "La7": [3.03, 3.12, 10.58], "La8": [7.84, 4.84, 3.77], "La9": [9.63, 1.43, 6.59], "La10": [5.71, 7.01, 6.27], "La11": [9.17, 8.69, 0.76], "La12": [8.57, 8.97, 4.64], "La13": [1.83, 1.69, 4.44], "La14": [5.5, 8.92, 10.52], "La15": [0.8, 5.25, 5.15], "La16": [1.0, 9.19, 10.08], "La17": [8.25, 2.03, 0.75], "La18": [0.55, 9.43, 4.1], "La19": [9.4, 4.16, 9.6], "La20": [11.39, 0.55, 10.9], "O21": [3.84, 5.47, 2.42], "O22": [8.76, 4.33, 6.16], "O23": [4.44, 1.96, 8.68], "O24": [2.73, 4.1, 4.5], "O25": [10.22, 10.45, 3.8], "O26": [8.05, 2.73, 8.0], "O27": [0.82, 5.03, 11.79], "O28": [10.61, 6.12, 10.33], "O29": [3.31, 9.56, 11.32], "O30": [4.71, 10.83, 9.09], "O31": [1.0, 10.98, 5.93], "O32": [3.72, 4.87, 9.14], "O33": [5.69, 11.17, 6.44], "O34": [7.97, -0.02, 8.05], "O35": [0.23, 3.85, 2.39], "O36": [10.78, 2.97, 7.98], "O37": [6.52, 0.99, 10.16], "O38": [7.56, 9.22, 2.39], "O39": [1.23, 7.6, 6.42], "O40": [7.45, 6.61, 2.19], "O41": [8.63, 6.14, 8.18], "O42": [8.06, 11.12, 5.7], "O43": [10.46, 9.49, 10.63], "O44": [6.14, 7.95, 4.11], "O45": [10.28, 7.98, 2.83], "O46": [1.17, 2.32, 9.37], "O47": [5.41, 7.98, 1.34], "O48": [3.39, 6.13, 6.46], "O49": [8.51, 0.49, 2.81], "O50": [10.4, 10.99, 7.6], "O51": [1.55, 3.96, 7.16], "O52": [1.65, 11.4, 3.25], "O53": [1.45, 2.31, 0.5], "O54": [10.66, 6.03, 1.2], "O55": [1.34, 11.13, 11.65], "O56": [3.66, 11.09, 1.59], "O57": [4.09, 11.18, 4.22], "O58": [7.81, 4.11, 11.17], "O59": [0.66, 1.55, 6.87], "O60": [7.17, 2.53, 5.49], "O61": [6.12, 1.41, 1.72], "O62": [10.69, 6.03, 6.61], "O63": [3.95, 0.71, 10.83], "O64": [10.16, -0.5, 1.01], "O65": [0.85, 6.93, 3.27], "O66": [4.82, 3.41, 0.33], "O67": [7.3, 9.07, 7.2], "O68": [8.18, 6.73, 5.61], "O69": [11.04, 1.25, 2.76], "O70": [9.22, 3.16, 2.77], "O71": [10.53, 2.89, 11.73], "O72": [5.28, 4.91, 4.62], "O73": [1.35, 10.97, 8.48], "O74": [6.67, 3.88, 2.0], "O75": [4.08, 6.75, 11.0], "O76": [11.21, 8.07, 8.29], "O77": [10.62, 8.46, 5.73], "O78": [5.19, 7.18, 8.74], "O79": [3.65, 8.7, 6.68], "O80": [7.6, 7.63, 10.94], "O81": [2.58, 7.3, 8.74], "O82": [3.49, 1.66, 5.88], "O83": [9.09, 1.1, 10.24], "O84": [4.41, 2.93, 3.01], "O85": [7.55, 10.25, 10.46], "O86": [6.26, 4.59, 7.09], "O87": [11.2, 2.86, 4.73], "O88": [2.76, 9.1, 3.09], "O89": [10.27, 5.47, 3.82], "O90": [0.98, 7.61, 11.83], "Si91": [9.04, 5.86, 6.67], "Si92": [5.41, 2.85, 1.72], "Si93": [0.38, 3.47, 0.78], "Si94": [0.31, 11.45, 7.35], "Si95": [5.01, 0.74, 9.56], "Si96": [6.53, 7.95, 2.53], "Si97": [10.01, -0.03, 2.56], "Si98": [7.11, 10.66, 6.96], "Si99": [7.39, 3.51, 6.77], "Si100": [7.89, 0.19, 9.69], "Si101": [11.33, 7.54, 6.81], "Si102": [3.9, 6.44, 9.42], "Si103": [2.75, 7.46, 7.09], "Si104": [-0.1, 6.41, 11.7], "Si105": [10.93, 6.48, 2.76], "Si106": [3.11, 10.69, 3.06], "Si107": [4.08, 4.46, 3.64], "Si108": [2.93, 11.05, 11.85], "Si109": [10.71, 2.8, 3.18], "Fe110": [0.68, 2.85, 7.93]}}, "gap_in_hse06_ev": 6.17, "gap_in_r2scan_ev": 4.92, "levels": [{"charges": "+1/0", "above_valence_edge_in_hse06_ev": 1.19, "below_conduction_edge_in_hse06_ev": 4.97, "above_valence_edge_in_r2scan_ev": 1.02}, {"charges": "0/−1", "above_valence_edge_in_hse06_ev": 1.84, "below_conduction_edge_in_hse06_ev": 4.33, "above_valence_edge_in_r2scan_ev": 1.62}, {"charges": "−1/−2", "above_valence_edge_in_hse06_ev": 4.13, "below_conduction_edge_in_hse06_ev": 2.04, "above_valence_edge_in_r2scan_ev": 3.51}, {"charges": "−2/−3", "above_valence_edge_in_hse06_ev": 5.65, "below_conduction_edge_in_hse06_ev": 0.52, "above_valence_edge_in_r2scan_ev": 4.64}], "vertical_levels": [{"from_charge": "+1", "to_charge": "0", "above_valence_edge_in_hse06_ev": 2.7, "below_conduction_edge_in_hse06_ev": 3.47}, {"from_charge": "0", "to_charge": "+1", "above_valence_edge_in_hse06_ev": -0.13, "below_conduction_edge_in_hse06_ev": 6.29, "notes_on_hse06": ["Here it lies within the valence band."]}, {"from_charge": "0", "to_charge": "−1", "above_valence_edge_in_hse06_ev": 3.76, "below_conduction_edge_in_hse06_ev": 2.4}, {"from_charge": "−1", "to_charge": "0", "above_valence_edge_in_hse06_ev": 0.42, "below_conduction_edge_in_hse06_ev": 5.74}, {"from_charge": "−1", "to_charge": "−2", "above_valence_edge_in_hse06_ev": 5.53, "below_conduction_edge_in_hse06_ev": 0.64}, {"from_charge": "−2", "to_charge": "−1", "above_valence_edge_in_hse06_ev": 2.73, "below_conduction_edge_in_hse06_ev": 3.44}, {"from_charge": "−2", "to_charge": "−3", "above_valence_edge_in_hse06_ev": 6.72, "below_conduction_edge_in_hse06_ev": -0.56, "notes_on_hse06": ["Here it lies within the conduction band."]}, {"from_charge": "−3", "to_charge": "−2", "above_valence_edge_in_hse06_ev": 4.3, "below_conduction_edge_in_hse06_ev": 1.87}], "u_by_charge_in_hse06_ev": {"0": 0.64, "−1": 2.29, "−2": 1.52}, "states_in_hse06": [{"charge": "+1", "unpaired_electrons": 3, "carriers": "on or beside the defect", "lowest_of_the_charges_tried_at_fermi_levels": "below 1.19 eV", "formation_energy_in_r2scan_ev": 4.72, "correction_included_in_hse06_ev": 0.16, "bonds_of_the_added_Fe": "O at 1.67, O at 1.68, O at 1.69, O at 1.90, O at 2.06 Å", "atoms_with_most_spin": [{"atom": "Fe110", "spin": 2.54}, {"atom": "O51", "spin": 0.14, "from_the_added_atom_angstrom": 1.7, "bonds": "Fe at 1.67, La at 2.61, La at 2.61 Å"}, {"atom": "O36", "spin": 0.12, "from_the_added_atom_angstrom": 1.7, "bonds": "Fe at 1.68, La at 2.42, La at 2.48 Å"}], "other_minima": [{"uncorrected_energy_over_this_in_hse06_ev": 0.32, "unpaired_electrons": 3}], "unpaired_electrons_tried_in_either_method": [1, 3], "starts": {"HSE06": 4, "r²SCAN": 17}, "largest_force_ev_per_angstrom": 0.015, "relaxed_positions_of_atoms_that_moved_over_0.15_angstrom": {"La2": [6.23, 0.89, 4.15], "La3": [3.84, 10.91, 6.81], "La5": [9.03, 8.17, 9.35], "La6": [3.92, 3.56, 6.94], "La9": [9.41, 1.35, 6.41], "La10": [5.61, 6.85, 6.23], "La11": [9.01, 9.08, 0.9], "La13": [2.42, 1.48, 4.23], "La14": [5.58, 8.96, 10.23], "La17": [8.26, 2.19, 0.7], "La18": [0.53, 9.38, 3.92], "La20": [11.33, 0.59, 11.11], "O21": [3.59, 5.38, 2.52], "O22": [8.62, 4.52, 6.12], "O23": [4.47, 2.13, 8.76], "O24": [2.75, 3.92, 4.63], "O25": [10.19, 10.22, 3.3], "O29": [3.34, 9.6, 10.99], "O30": [4.88, 11.05, 8.96], "O31": [1.22, 11.14, 5.7], "O33": [6.16, 10.81, 6.25], "O34": [7.93, 0.13, 8.18], "O36": [10.7, 2.89, 7.78], "O37": [6.56, 1.19, 10.23], "O38": [7.36, 9.27, 2.48], "O41": [8.68, 6.04, 8.29], "O42": [8.7, 10.44, 6.53], "O43": [10.46, 9.68, 10.8], "O45": [10.21, 7.88, 2.68], "O46": [0.93, 2.35, 9.44], "O47": [5.34, 7.82, 1.44], "O48": [3.25, 6.02, 6.47], "O49": [8.66, 0.32, 3.85], "O50": [11.15, 12.03, 7.52], "O51": [1.39, 4.03, 7.37], "O52": [1.66, 11.29, 2.94], "O54": [10.74, 5.85, 1.18], "O55": [1.4, 11.19, 11.5], "O56": [3.75, 10.87, 1.41], "O57": [3.96, 11.15, 4.06], "O58": [7.88, 4.24, 11.13], "O59": [1.99, 1.65, 6.9], "O64": [9.6, 0.1, 1.22], "O67": [7.05, 9.06, 8.15], "O68": [8.15, 7.0, 5.84], "O69": [11.11, 1.16, 3.1], "O70": [9.25, 3.01, 2.81], "O73": [1.69, 10.77, 8.23], "O76": [11.14, 8.26, 8.2], "O77": [10.72, 8.57, 5.58], "O79": [3.73, 8.56, 6.66], "O80": [7.58, 7.74, 11.09], "O82": [4.34, 1.52, 5.61], "O83": [9.14, 1.25, 10.28], "O85": [7.52, 10.44, 10.69], "O86": [6.12, 4.51, 7.09], "O87": [11.14, 2.97, 4.87], "O88": [2.76, 8.97, 2.99], "Si94": [0.93, 11.72, 7.18], "Si95": [5.09, 0.9, 9.55], "Si97": [9.9, 0.1, 2.83], "Si98": [7.3, 10.43, 7.34], "Si100": [7.9, 0.32, 9.81], "Si101": [11.32, 7.68, 6.75], "Si106": [3.1, 10.53, 2.85], "Si108": [2.99, 11.03, 11.66], "Fe110": [0.62, 2.61, 7.8]}}, {"charge": "0", "unpaired_electrons": 4, "carriers": "on or beside the defect", "lowest_of_the_charges_tried_at_fermi_levels": "above 1.19 eV and below 1.84 eV", "formation_energy_in_r2scan_ev": 5.75, "bonds_of_the_added_Fe": "O at 1.72, O at 1.75, O at 1.85, O at 1.91, O at 2.15 Å", "atoms_with_most_spin": [{"atom": "Fe110", "spin": 3.38}, {"atom": "O46", "spin": 0.22, "from_the_added_atom_angstrom": 1.9, "bonds": "Fe at 1.85, La at 2.33, La at 2.39 Å"}, {"atom": "O51", "spin": 0.14, "from_the_added_atom_angstrom": 1.7, "bonds": "Fe at 1.75, La at 2.38, La at 2.52 Å"}, {"atom": "O36", "spin": 0.11, "from_the_added_atom_angstrom": 1.7, "bonds": "Fe at 1.72, La at 2.39, La at 2.41 Å"}], "other_minima": [{"uncorrected_energy_over_this_in_hse06_ev": 0.08, "unpaired_electrons": 4}], "unpaired_electrons_tried_in_either_method": [0, 2, 4], "starts": {"HSE06": 2, "r²SCAN": 15}, "largest_force_ev_per_angstrom": 0.015, "relaxed_positions_of_atoms_that_moved_over_0.15_angstrom": {"La2": [6.25, 0.91, 4.16], "La3": [3.82, 10.95, 6.83], "La5": [9.01, 8.22, 9.32], "La6": [3.84, 3.57, 6.95], "La9": [9.44, 1.41, 6.46], "La10": [5.61, 6.86, 6.23], "La11": [9.03, 9.13, 0.88], "La13": [2.45, 1.48, 4.21], "La14": [5.57, 8.96, 10.23], "La17": [8.27, 2.2, 0.68], "La18": [0.54, 9.38, 3.9], "La20": [11.41, 0.68, 11.07], "O21": [3.61, 5.36, 2.48], "O22": [8.55, 4.59, 6.11], "O23": [4.46, 2.14, 8.78], "O24": [2.76, 3.93, 4.59], "O25": [10.21, 10.23, 3.3], "O29": [3.34, 9.59, 10.97], "O30": [4.87, 11.07, 8.98], "O31": [1.27, 11.15, 5.69], "O32": [3.53, 4.84, 9.18], "O33": [6.14, 10.84, 6.25], "O34": [7.91, 0.16, 8.19], "O35": [0.21, 3.83, 2.54], "O36": [10.7, 2.91, 7.82], "O37": [6.55, 1.19, 10.25], "O38": [7.37, 9.27, 2.47], "O41": [8.69, 6.04, 8.32], "O42": [8.68, 10.43, 6.55], "O43": [10.44, 9.6, 10.75], "O45": [10.22, 7.91, 2.66], "O46": [0.96, 2.22, 9.6], "O47": [5.34, 7.83, 1.44], "O49": [8.65, 0.3, 3.86], "O50": [11.12, 11.98, 7.44], "O51": [1.38, 4.06, 7.16], "O52": [1.69, 11.28, 2.93], "O53": [1.45, 2.33, 0.69], "O54": [10.72, 5.86, 1.18], "O56": [3.78, 10.82, 1.41], "O57": [3.99, 11.16, 4.05], "O58": [7.89, 4.25, 11.12], "O59": [2.03, 1.6, 6.97], "O62": [10.63, 6.18, 6.57], "O64": [9.56, 0.1, 1.22], "O67": [7.0, 9.1, 8.16], "O68": [8.14, 7.09, 5.93], "O69": [11.08, 1.18, 3.08], "O70": [9.2, 3.01, 2.8], "O73": [1.65, 10.71, 8.22], "O76": [11.13, 8.24, 8.19], "O77": [10.73, 8.58, 5.57], "O78": [5.15, 7.03, 8.7], "O80": [7.57, 7.76, 11.07], "O82": [4.34, 1.53, 5.6], "O83": [9.14, 1.26, 10.28], "O85": [7.52, 10.45, 10.69], "O86": [6.07, 4.52, 7.09], "O87": [11.0, 2.96, 4.9], "O88": [2.78, 8.96, 3.02], "Si91": [8.99, 6.01, 6.75], "Si93": [0.4, 3.52, 0.93], "Si94": [0.93, 11.7, 7.18], "Si95": [5.08, 0.91, 9.58], "Si97": [9.88, 0.1, 2.82], "Si98": [7.28, 10.46, 7.35], "Si100": [7.9, 0.34, 9.82], "Si101": [11.32, 7.68, 6.73], "Si106": [3.13, 10.52, 2.85], "Si108": [2.99, 11.0, 11.67], "Si109": [10.69, 2.76, 3.33], "Fe110": [0.65, 2.61, 7.82]}}, {"charge": "−1", "unpaired_electrons": 5, "carriers": "on or beside the defect", "lowest_of_the_charges_tried_at_fermi_levels": "above 1.84 eV and below 4.13 eV", "formation_energy_in_r2scan_ev": 7.37, "correction_included_in_hse06_ev": 0.05, "bonds_of_the_added_Fe": "O at 1.81, O at 1.81, O at 1.82, O at 1.93 Å", "atoms_with_most_spin": [{"atom": "Fe110", "spin": 4.12}, {"atom": "O36", "spin": 0.22, "from_the_added_atom_angstrom": 1.8, "bonds": "Fe at 1.82, La at 2.28, La at 2.31 Å"}, {"atom": "O51", "spin": 0.22, "from_the_added_atom_angstrom": 1.8, "bonds": "Fe at 1.81, La at 2.34, La at 2.38 Å"}, {"atom": "O46", "spin": 0.22, "from_the_added_atom_angstrom": 1.8, "bonds": "Fe at 1.81, La at 2.28, La at 2.38 Å"}], "unpaired_electrons_tried_in_either_method": [1, 3, 5], "starts": {"HSE06": 1, "r²SCAN": 25}, "largest_force_ev_per_angstrom": 0.018, "relaxed_positions_of_atoms_that_moved_over_0.15_angstrom": {"O28": [10.72, 5.97, 10.29], "O31": [1.02, 10.81, 5.95], "O36": [10.63, 2.85, 8.18], "O46": [1.24, 2.15, 9.61], "O50": [10.37, 10.83, 7.6], "O51": [1.6, 4.06, 6.96], "O59": [0.54, 1.4, 6.75]}}, {"charge": "−2", "unpaired_electrons": 4, "carriers": "on or beside the defect", "lowest_of_the_charges_tried_at_fermi_levels": "above 4.13 eV and below 5.65 eV", "formation_energy_in_r2scan_ev": 10.88, "correction_included_in_hse06_ev": 0.32, "bonds_of_the_added_Fe": "O at 1.87, O at 1.88, O at 1.96, O at 2.08 Å", "atoms_with_most_spin": [{"atom": "Fe110", "spin": 3.6}, {"atom": "O51", "spin": 0.1, "from_the_added_atom_angstrom": 1.9, "bonds": "Fe at 1.87, La at 2.25, La at 2.35, La at 3.10 Å"}], "unpaired_electrons_tried_in_either_method": [0, 2, 4], "starts": {"HSE06": 1, "r²SCAN": 19}, "largest_force_ev_per_angstrom": 0.015, "relaxed_positions_of_atoms_that_moved_over_0.15_angstrom": {"La5": [9.12, 8.89, 8.82], "La9": [9.8, 1.53, 6.83], "La13": [1.69, 1.74, 4.63], "La19": [9.27, 4.37, 9.44], "La20": [11.44, 0.63, 11.02], "O22": [8.73, 4.43, 6.33], "O26": [7.87, 2.67, 7.92], "O27": [0.89, 5.0, 12.0], "O28": [10.78, 5.92, 10.3], "O31": [1.03, 10.72, 6.01], "O33": [5.73, 11.48, 6.55], "O34": [8.09, -0.1, 8.13], "O35": [0.21, 3.84, 2.58], "O36": [10.58, 2.91, 8.36], "O41": [8.66, 6.5, 8.11], "O46": [1.2, 2.02, 9.72], "O50": [10.43, 10.74, 7.72], "O51": [1.57, 3.97, 6.77], "O52": [1.78, 11.45, 3.47], "O53": [1.52, 2.31, 0.74], "O57": [4.3, 11.06, 4.23], "O59": [0.56, 1.33, 6.78], "O60": [7.13, 2.76, 5.33], "O64": [10.26, -0.65, 1.1], "O67": [7.24, 9.19, 7.05], "O71": [10.59, 2.85, 11.94], "O72": [5.3, 5.04, 4.55], "O80": [7.47, 7.61, 11.03], "O83": [9.04, 1.05, 10.39], "O87": [11.02, 2.84, 4.83], "Si93": [0.43, 3.44, 0.98], "Si98": [7.11, 10.81, 6.94], "Fe110": [0.83, 2.91, 8.11]}}, {"charge": "−3", "unpaired_electrons": 3, "carriers": "on or beside the defect", "lowest_of_the_charges_tried_at_fermi_levels": "above 5.65 eV", "formation_energy_in_r2scan_ev": 15.53, "correction_included_in_hse06_ev": 0.89, "bonds_of_the_added_Fe": "O at 1.85, O at 1.86, O at 2.12 Å", "atoms_with_most_spin": [{"atom": "Fe110", "spin": 3.09}], "other_minima": [{"uncorrected_energy_over_this_in_hse06_ev": 0.45, "unpaired_electrons": 5, "carriers": "some trapped elsewhere in the film"}], "unpaired_electrons_tried_in_either_method": [1, 3, 5], "starts": {"HSE06": 2, "r²SCAN": 20}, "largest_force_ev_per_angstrom": 0.038, "relaxed_positions_of_atoms_that_moved_over_0.15_angstrom": {"La6": [3.89, 3.65, 7.0], "La9": [9.89, 1.35, 6.77], "La13": [1.78, 1.95, 4.58], "La19": [9.42, 4.03, 9.52], "La20": [11.39, 0.72, 10.76], "O21": [3.98, 5.55, 2.24], "O24": [2.76, 4.3, 4.3], "O27": [0.86, 5.0, 11.94], "O28": [10.71, 5.9, 10.27], "O31": [1.03, 10.28, 6.17], "O32": [3.86, 4.93, 9.21], "O36": [10.65, 2.35, 8.56], "O37": [6.4, 0.87, 10.18], "O39": [1.25, 7.42, 6.42], "O43": [10.39, 9.28, 10.61], "O46": [1.33, 1.96, 9.68], "O50": [10.44, 10.72, 7.75], "O51": [1.56, 3.77, 6.55], "O52": [1.79, 11.47, 3.66], "O53": [1.46, 2.31, 0.67], "O56": [3.46, 11.27, 1.65], "O57": [4.34, 10.99, 4.16], "O59": [0.58, 1.11, 6.49], "O60": [7.09, 2.65, 5.33], "O72": [5.36, 5.11, 4.46], "O77": [10.61, 8.29, 5.64], "O83": [8.93, 1.08, 10.44], "O87": [11.02, 2.88, 4.78], "Si94": [0.32, 11.18, 7.33], "Si107": [4.15, 4.59, 3.52], "Fe110": [1.03, 2.9, 8.1]}}]}